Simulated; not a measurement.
{"formula": "Sr3MnN3", "space_group": "Cmcm", "property": "refractive index and optical absorption", "method": {"name": "r²SCAN by independent particles, moved to HSE06's gap, without excitons, local fields, phonons or spin–orbit coupling", "program": "dft", "known_error": "We have no test on magnets, and in our tests on 54 other crystals with direct gaps over 1.2 eV, it missed the refractive index measured below the gap by 3% on average."}, "notes": ["HSE06 can hold up moments and open a false gap in a compound that is really a metal, as many with one d electron or a mixed valence are.", "The onsets share the error of HSE06's gap. In our tests on 44 magnetic insulators of 3d metals, HSE06 missed the measured gap, mostly an edge of absorption, by 0.7 eV on average, and was usually too wide.", "Coordinates of k are in the reciprocal axes of the conventional cell.", "The remaining notes are on the crystal's structure and ground state.", "r²SCAN can choose the wrong magnetic order, or give one to a crystal that really has none."], "caution": "Some of these results are doubtful; see the notes after them.", "structure": {"cell": {"a": 8.698, "b": 10.668, "c": 5.401}, "sites": [["Sr", "4c", 0, 0.1092, 0.25], ["Sr", "8g", 0.2065, 0.383, 0.25], ["Mn", "4c", 0, 0.7028, 0.25], ["N", "4c", 0, 0.8712, 0.25], ["N", "8g", 0.1837, 0.6303, 0.25]], "relaxed_in": "r²SCAN", "starting_structure": "a guess, made by putting other elements into another crystal's structure, and relaxing or resizing it with learned potentials"}, "values": {"refractive_index_at_long_wavelengths": 2.54, "electronic_permittivity": 6.43, "refractive_index_at_589_nm": 2.82, "refractive_index_at_589_nm_by_polarisation": {"along a": 2.72, "along b": 2.82, "along c": 2.96}, "birefringence_at_long_wavelengths": 0.172, "birefringence_at_589_nm": 0.239, "abbe_number": null, "onset_of_direct_absorption_at_1_per_μm_eV": 1.83, "onset_above_band_gap_eV": 0.44, "onset_of_direct_absorption_at_10_per_μm_eV": 2.38, "direct_absorption_at_589_nm_per_μm": 7.4, "efficiency_of_an_ideal_solar_cell_0.5_μm_thick_by_direct_absorption_percent": 19.1}, "ground_state": {"method": "r²SCAN", "program": "dft", "energy_above_hull_meV_per_atom": 16, "magnetic_order": "antiferromagnetic"}, "notes_on_the_results": {"notes": ["Every transition is moved up by 1.09 eV, which makes the least direct gap 1.72 eV, as in HSE06. The band gap in HSE06 is 1.39 eV, and without phonons nothing is absorbed between the two.", "The transition across r²SCAN's least direct gap, at a point near k = (0.48, 0.05, 0), is forbidden or nearly so: its Kane energy 2|p|²/m is under 0.01 eV. No transition at that point up to 3.0 eV higher has a mean Kane energy of 1 eV.", "Some polarisation reaches 1 per μm at 1.81 eV, and at 1.95 eV all of them do, a spread of 0.15 eV. By axis, it is first reached at 1.81 eV along a, 1.85 eV along b and 1.95 eV along c.", "Up to 9 eV, the mean ε₂, smoothed by 0.1 eV, has peaks of 3.7 at 2.7 eV, 6.5 at 3.8 eV, 6.0 at 5.0 eV and 6.5 at 6.4 eV.", "Light of 589 nm lies above the direct gap, so the index there is the real part of a complex one, which we haven't tested and which can change fast with the wavelength. The mean index doesn't rise from 656 nm to 486, where it is 3.03 and 2.93, so it has no Abbe number.", "Sunlight (AM1.5G) offers 33.4 mA/cm² above the band gap of 1.39 eV, of which a film 500 nm thick on a mirror, with no reflection at its front, absorbs 19.3 by direct transitions. With only the radiative loss of a perfect absorber with that gap, a film's efficiency would be 19.1%. With so indirect a gap a real film also absorbs with a phonon's help, as silicon does, and could be far more efficient. That is as uncertain as the absorption near the edge.", "The shift exceeds the gap that it corrects, so the strength of the absorption near the edge is uncertain. Where that absorption is strong, the index is uncertain too, even at long wavelengths. In a magnet one shift for all transitions is crude, and those within an ion's own shell, which colour many such crystals, are missing.", "The remaining notes are on the crystal's structure and ground state.", "The crystal lies 16 meV per atom above another structure of this formula, one from the Materials Project in space group P6_3/m.", "Without a U, the gap in r²SCAN of a compound with moments on an open d shell can be several times too narrow."]}, "run_times": {"this_property": ["HSE06 single point with band energies (14 atoms, 36 k-points, bands at 6 k-points, spin-polarised): 48 s on 16 vCPUs (AMD EPYC).", "r²SCAN single point with independent-particle optics (14 atoms, 180 k-points, 45-point k-mesh for the optics, 150 bands, k·p interpolation between the k-points, spin-polarised): 47 s on 16 vCPUs (AMD EPYC).", "r²SCAN single point with independent-particle optics (14 atoms, 180 k-points, 1 k-point for the optics, 60 empty bands, spin-polarised): 66 s on 16 vCPUs (AMD EPYC).", "Together these used 43 vCPU-minutes."]}}